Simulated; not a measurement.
{"formula": "Ba2MgTeO6", "space_group": "Fm-3m", "property": "surface energy and band edges", "of": {"face": "(1 0 0)", "terminations": ["O, with 2 Ba at 0.10 Å beneath it as cut", "MgTeO4, with O at 1.94 Å beneath it as cut"]}, "method": {"name": "r²SCAN on a slab, with HSE06 for the band edges that are marked so", "program": "dft", "known_error": "In our tests on ten faces, ionisation energies were on average 0.4 eV off in HSE06 and 0.8 in r²SCAN, and up to 1.1 and 1.7 too low (MgO), and seven faces' affinities 0.3 and 0.4 eV off on average, and up to 0.9 and 1.2; the surface energy is untested."}, "notes": ["The band edges are the crystal's own, and leave out the face's states in the gap, which either side may hold.", "The cut breaks 24.2 Ba–O (2.88 Å), 3.0 Mg–O (2.13 Å) and 3.0 Te–O (1.94 Å) bonds per nm², for the two new faces together.", "The slab's two sides differ, so its energy and stress are their means, and any pair of numbers is in the order of the terminations.", "The slab is bare and stoichiometric. A learned potential (PET-OMat) chose its cut and starting positions, from which r²SCAN relaxed it, with its middle held. A reconstruction may have been missed.", "The values leave out spin–orbit coupling.", "The remaining notes are on the crystal's structure and ground state.", "The gap in r²SCAN is typically 20 to 30% too narrow, by our tests."], "caution": "Some of these results are doubtful; see the notes after them.", "values": {"mean_surface_energy_J_per_m2": 1.28, "ionisation_energy_eV": [4.15, 6.4], "electron_affinity_eV": [1.25, 3.49], "ionisation_energy_hse06_eV": [4.89, 7.12], "electron_affinity_hse06_eV": [0.95, 3.18], "filled_surface_states_above_valence_top_eV": 1.07, "empty_surface_states_below_conduction_bottom_eV": 0.98, "mean_tensile_surface_stress_averaged_over_directions_N_per_m": 1.7, "outer_atoms_move_out_from_slab_middle_A": [{"O": 0.01}, {"Te": -0.14, "Mg": -0.05, "O": -0.03}]}, "structure": {"cell": {"a": 8.138}, "sites": [["Ba", "8c", 0.25, 0.25, 0.25], ["Mg", "4a", 0, 0, 0], ["Te", "4b", 0.5, 0.5, 0.5], ["O", "24e", 0.2617, 0, 0]], "relaxed_in": "r²SCAN", "starting_structure": "a calculated one from the Materials Cloud three-dimensional crystals database, as copied in the data set Massive Atomic Diversity", "slab": {"atoms": 50, "thickness_A": 20.3, "surface_cell": {"a": 5.75, "b": 5.75, "gamma": 90.0}}}, "ground_state": {"method": "r²SCAN", "program": "dft", "energy_above_hull_meV_per_atom": 0, "magnetic_order": "none"}, "notes_on_the_results": {"notes": ["The slab has a gap of at most 0.9 eV, because its faces have states of their own or charge passes between them. Moments or a larger reconstruction could widen the gap and lower the energy.", "Another cut of this face gives 1.3 J/m²."]}, "run_times": {"this_property": ["The learned potential PET-OMat, first guess at the structure, which DFT may not use (10 atoms): 9 s on 4 vCPUs (AMD EPYC).", "The learned potential PET-OMat, screening and relaxations of candidate slabs, 3 runs (at most 128 atoms): from 90 s (1 face) to 5.0 min (7 faces) on 16 vCPUs (AMD EPYC), summing to 8.4 min.", "r²SCAN relaxation in a fixed cell, 8 runs (cell with vacuum): from 12 s (30 atoms, 9 k-points, 4 steps) to 2.0 min (100 atoms, 6 k-points, 7 steps) on 16 vCPUs, summing to 4.5 min.", "r²SCAN single point, 11 runs: from 10 s (10 atoms, 96 k-points) to 80 s (40 atoms, 12 k-points, cell with vacuum) on 4 vCPUs (Intel Xeon), summing to 5.4 min.", "r²SCAN single point, 6 runs (cell with vacuum): from 9 s (60 atoms, 12 k-points) to 59 s (100 atoms, 12 k-points) on 16 vCPUs, summing to 2.7 min.", "r²SCAN single point with band energies, 4 runs (cell with vacuum): from 37 s (50 atoms, 25 k-points, bands at 17 k-points) to 2.0 min (100 atoms, 12 k-points, bands at 18 k-points) on 16 vCPUs (Intel Xeon), summing to 5.0 min.", "r²SCAN single point with band energies (10 atoms, 4×4×4 k-mesh, bands at 1 k-point): 6 s on 4 vCPUs (Intel Xeon).", "HSE06 single point (10 atoms, 4×4×4 k-mesh): 7 s on 16 vCPUs (AMD EPYC).", "HSE06 single point, 4 runs (cell with vacuum): from 34 s (30 atoms, 9 k-points) to 2.4 min (60 atoms, 6 k-points) on 16 vCPUs (Intel Xeon), summing to 4.7 min.", "Together these used 7.1 vCPU-hours.", "These runs were for 4 cuts of its faces together."]}}